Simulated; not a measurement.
{"step": "Ru(CH2CHCHCH2)(CO)3* → Ru(CH2CHCHCH2)(CO)2* + CO*", "covered_by": "H*, 16 in the cell, or 10.1 a nm²", "face": "Ru(0001)", "about": "Part of a network of reactions for the thermal atomic layer deposition of Ru on itself. The slab was cut from the crystal at rev-vdW-DF2's lattice (a = 2.711, c = 4.276 Å), and is 6.4 Å thick, with its lowest 50% of atoms held. In rev-vdW-DF2's tests of this slab with Cl, CO and an adatom, a finer k-mesh than the energies' moved an energy of adsorption by up to 0.01 eV (0.5%), a wider cell (where the site was the same) by 0.01 eV (0.6%), and more held layers by 0.07 eV (3.3%), where the percentages are of those energies' mean size.", "method": "Plane-wave PAW DFT in our DFT code. rev-vdW-DF2 made the structures and vibrations, from starts that learned potentials proposed, and r²SCAN+rVV10, optB88-vdW and RPBE are single points on those structures. optB88-vdW is close kin to rev-vdW-DF2, so their agreement shows little. RPBE has no dispersion, so it binds large fragments too weakly, to the slab and to each other. A star marks what is adsorbed. Energies are electronic, with no zero-point energy unless they say so. PET-MAD ran with D3 dispersion. The slab is Ru100, with its lowest 50 atoms held, in a cell of 1.59 nm² by 25 Å, with a dipole correction. Its k-mesh is 2×2 shifted for structures and 3×3 shifted for energies, which are extrapolated from a Gaussian smearing of 0.2 eV. Each energy had a search for lower electronic states. rev-vdW-DF2's also tested for a magnet, and the other methods have spin only where it found one. In a bond or a structure the slab's atoms are marked (s) and the layer's (l), and z is from the slab's highest atom under the layer alone. Atoms count as bonded within 1.22 times the sum of their covalent radii plus 0.1 Å, and hollows of different stacking aren't told apart. Wavenumbers are with the slab held still, so by the reduced mass the stretch of a bond to one of its atoms is too low, by up to about half where that atom is much the lighter. The layer is held still too, so the stretch of a heavy atom's bond to one of its light atoms can be several times too low. The layer's copies are spectators, and whatever the equation names is added to them. Every structure has that same count, which stay whole on the slab but are arranged anew, and its energy is taken against the layer alone, as its own search arranged it, which needn't be the lowest way. What is added can squeeze the spectators into the rest of a small cell, which can cost more than on a wide face at this coverage. Only a metal atom that is added, bare or in a complex, may bond to spectators, and not if one of its ligands is their like. Any other bond to one counts as another species, and so as another step. Whether such a layer would form, or last at a process's temperature, isn't tested here. Each reactant and product is at its lowest found, in a cell of its own with the whole layer. But Ru(CH2CHCHCH2)(CO)3* was sought by landing the free molecule, so a lower form may lie behind a barrier. A path may pass through such a form, and the values still count from the given one.", "the_layer_alone_in_rev-vdW-DF2": {"copies_by_their_bonds": {"H to 3 Ru": 16}}, "search": "The learned potential PET-MAD began 18 scans and 40 guesses with the bonds half made, tried tops in 64 further arrangements of the spectators, and refined the lowest. DFT tried 2 of its lowest paths, and a lower one may exist. Moves between sites, of the spectators too, are taken to be faster than the step.", "known_errors": ["Against 15 barriers of small molecules on Ru, Rh, Ir and NiAl, derived from measurements (three are those of functionals that match molecular beams, one of them RPBE), the mean absolute error was 0.41 eV (46% of the mean size) in rev-vdW-DF2, 0.50 (55%) in r²SCAN+rVV10, 0.35 (39%) in optB88-vdW and 0.16 (18%) in RPBE. On average rev-vdW-DF2 put the 7 from the gas 0.56 eV (77%) too low, the 5 splittings on the surface 0.29 eV (31%) too low and the 3 recombinations 0.28 eV (22%) too high. In rev-vdW-DF2, 29 differences between them of over 0.2 eV (0.87 on average) were 58% off, and 86% had the right sign. So rev-vdW-DF2 missed our pass mark (0.2 eV and 25%, with differences under 50% off and 85% right in sign). RPBE met it. Trends between faces are barely tested. No measured case had a halogen, a precursor or a large ligand, or was on Mo or a silicide.", "In all 26 whole reactions that were checked against tabulated enthalpies (of metal halides, carbonyls and RuO₄), all four methods put the way from the gaseous precursor to the film too far uphill, by a mean 1.6 to 1.9 eV a molecule (47% to 57% of the mean size). Their spread doesn't show this error, and how it's shared among the steps is unknown.", "That check is of clean faces. Among spectators only two values were checked, water's binding among O on Ru and CO's barrier to burning among O on Rh (with 0.44 of a layer, against the measured 0.5), and the mean absolute error was 0.18 eV (20% of the mean size) in rev-vdW-DF2, 0.33 (37%) in r²SCAN+rVV10, 0.18 (21%) in optB88-vdW and 0.27 (30%) in RPBE. These are too few for a pass.", "A lower arrangement may exist. A fragment that is no step's reactant has seldom had such a start.", "Of 161 random states and tops on covered faces, a search twice as long from another seed found one lower by over 0.1 eV for 29 (18%), by 1.12 eV at most, and only a higher one for 25. It found one for 1 of the 2 that had none.", "In 14 random cases with no spin in the narrower cells, VASP's r²SCAN+rVV10 gave the saddles' heights over their two ends within 0.008 eV of this program's on average (1.0% of their mean size), and 0.04 eV at worst."], "outcome": "The top is a saddle that was converged on DFT's forces, with a negative curvature along its mode. DFT relaxations from its two sides gave the structures before and after it. Those could stop at 0.05 eV/Å, so either may be a shelf and no true minimum.", "top_above_the_reactants_eV": {"covered": {"rev-vdW-DF2": 0.4, "r²SCAN+rVV10": 0.45, "optB88-vdW": 0.38, "RPBE": 0.29, "range": "0.16 eV, 42% of their mean size (0.07 eV without RPBE)"}, "clean": {"r²SCAN+rVV10": 0.76, "RPBE": 0.67}}, "top_above_the_free_molecule_eV": {"covered": {"rev-vdW-DF2": -3.05, "r²SCAN+rVV10": -3.59, "optB88-vdW": -2.89, "RPBE": -0.51, "range": "3.08 eV, 123% of their mean size (0.70 eV without RPBE)", "signs": "agree"}, "clean": {"rev-vdW-DF2": -3.53, "r²SCAN+rVV10": -4.12, "optB88-vdW": -3.3, "RPBE": -0.94}}, "rise_of_the_top_from_the_clean_face_eV": {"r²SCAN+rVV10": 0.53, "optB88-vdW": 0.42, "RPBE": 0.43, "signs": "agree"}, "entrance": "PET-MAD pressed the molecule through the layer onto the slab and lifted it off in several ways, and DFT relaxed only the highest point of the lowest one or two, with the height of its centre held and springs that keep its bonds from stretching far, which can raise it. A point whose layer then moved by over 0.8 Å is passed over, so the easiest way in may be lower. It lay 3.0 Å from the slab, and at -0.35 eV against the free molecule in rev-vdW-DF2. So no clear barrier over the gas was seen, but the potential may hide one further in.", "rates": {"about": "By transition-state theory, at kT/h over the highest in free energy of the top and the two sides, with no tunnelling, diffusion or count of equivalent paths. Where two fragments meet, a constant is per site, and is to be multiplied by both coverages. The adsorbate's atoms vibrate harmonically on a rigid slab, with imaginary modes and those under 50 cm⁻¹ raised to that, which understates the entropy of what is loosely bound. They leave out the layer's own vibrations and the entropy of its arrangements. The products apart have no energy here, so no rise to them is counted.", "°C": [200, 300, 400], "forward": {"rev-vdW-DF2_zero_point_change_to_the_top_eV": -0.03, "rev-vdW-DF2_prefactor_over_the_top_at_300_°C_per_s": "7.9e+12", "log10_rate_constant_per_s": {"rev-vdW-DF2": [8.9, 9.7, 10.2], "r²SCAN+rVV10": [8.4, 9.2, 9.8], "optB88-vdW": [9.1, 9.8, 10.3], "RPBE": [10.1, 10.6, 11.0], "range": [1.7, 1.4, 1.2], "range_without_RPBE": [0.7, 0.6, 0.5]}}, "from_the_gas": {"about": "Of an ideal gas that is trapped at every collision, and then either leaves or takes this step, on 15 sites a nm². It assumes a free way to where the path begins, which may be a ready hole in the layer, so the real chance may be orders of magnitude lower.", "collisions_per_site_and_s_at_10_Pa": [5200.0, 4700.0, 4400.0], "log10_chance_per_collision_if_the_way_in_is_free": {"rev-vdW-DF2": [0.0, 0.0, 0.0], "r²SCAN+rVV10": [0.0, 0.0, 0.0], "optB88-vdW": [0.0, 0.0, 0.0], "RPBE": [-1.0, -2.0, -2.6], "range": [1.0, 2.0, 2.6], "range_without_RPBE": [0.0, 0.0, 0.0]}}}, "in_rev-vdW-DF2": {"apart": {"Ru(CH2CHCHCH2)(CO)3*": "Ru to 3 Ru; C to 1 Ru (×3); C to 3 Ru (×2)"}, "along_the_path": {"before": {"eV_against_the_top_on_the_structures_mesh": -0.17, "parting_Ru1–O17_Å": 2.19, "bonded": "Ru to 3 Ru; C to 1 Ru (×3); C to 3 Ru (×2)"}, "top": {"eV_against_the_top_on_the_structures_mesh": 0.0, "parting_Ru1–O17_Å": 3.14, "bonded": "Ru to 3 Ru; C to 1 Ru (×3); C to 3 Ru; C to 2 Ru"}, "after": {"eV_against_the_top_on_the_structures_mesh": -0.02, "parting_Ru1–O17_Å": 3.72, "bonded": "Ru to 3 Ru; C to 1 Ru (×3); C to 3 Ru; C to 2 Ru"}}, "at_the_top": {"bonds_to_the_slab_Å": {"Ru1–Ru(s)": [2.55, 2.65, 2.73], "C7–Ru(s)": [2.23], "C9–Ru(s)": [2.22, 2.46, 2.47], "C12–Ru(s)": [2.02], "C14–Ru(s)": [1.95], "C16–Ru(s)": [2.01, 2.08]}, "own_bonds_Å": {"Ru1–C2": 2.18, "Ru1–C5": 2.35, "C2–C5": 1.4, "C5–C7": 1.45, "C7–C9": 1.45, "Ru1–C12": 1.98, "C12–O13": 1.19, "Ru1–C14": 2.12, "C14–O15": 1.18, "C16–O17": 1.19}, "bader_charge_e": -0.93, "bader_charges_e": {"Ru1": 0.5, "C2": -0.14, "C5": -0.07, "C7": -0.09, "C9": -0.25, "C12": 0.71, "O13": -1.1, "C14": 0.71, "O15": -1.08, "C16": 0.68, "O17": -1.1}, "work_function_eV": {"the_layer_alone": 5.28, "with_it": 5.06}, "wavenumbers_cm-1": "42i 61 80 83 104 145 164 171 184 187 203 220 241 277 282 324 335 366 370 393 394 396 415 449 455 480 502 669 721 842 883 895 927 992 1013 1136 1194 1208 1274 1315 1411 1473 1714 1726 1781 2707 2858 3010 3019 3040 3105", "to_the_nearest_spectators_Å": ["C16–H(l) 2.32", "H10–H(l) 2.35", "H11–H(l) 2.43"], "structure_Å": "Ru1 0.00 0.00 2.13; C2 -1.13 0.50 3.93; H3 -1.11 -0.42 4.52; H4 -0.67 1.38 4.38; C5 -2.11 0.63 2.93; H6 -2.80 -0.20 2.75; C7 -2.40 1.89 2.27; H8 -1.74 2.72 2.56; C9 -3.71 2.30 1.80; H10 -3.90 3.39 2.01; H11 -4.58 1.70 2.14; C12 0.60 1.88 2.02; O13 0.97 2.65 2.86; C14 1.87 -0.99 1.98; O15 2.38 -1.32 2.99; C16 -1.00 -3.08 1.58; O17 -1.00 -2.91 2.76; Ru(s) 0.24 1.62 0.05; Ru(s) 1.62 -0.75 0.06; Ru(s) -1.11 -0.68 -0.06; Ru(s) -2.50 1.64 0.06; Ru(s) -5.18 1.61 -0.05; Ru(s) -3.86 3.94 -0.04; Ru(s) -2.44 -3.09 0.07; Ru(s) 0.24 -3.11 0.00; H(l) -2.55 -1.46 0.96; H(l) -3.84 5.52 1.03; H(l) -6.56 0.82 1.03"}}, "notes_on_the_results": {"doubts": ["Ru(CH2CHCHCH2)(CO)3* has a ligand that touches its Ru only by another atom than the usual C, which is 2.61 Å away.", "Ru(CH2CHCHCH2)(CO)3* on the clean face has a ligand that touches its Ru only by another atom than the usual C, which is 2.66 Å away."]}, "run_times": ["a search for a fragment's layers with the learned potential PET-MAD (138 atoms): 2,236 s on 16 vCPUs (AMD EPYC).", "anneals by molecular dynamics, and relaxations with a learned potential, and not DFT (116 atoms): 110 s on one shared H100.", "relaxations with a learned potential, and not DFT (116 atoms): 1 s on one shared H100.", "rev-vdW-DF2 relaxation of a slab in our DFT code, 5 runs (116 atoms): 65 to 112 s each on 16 vCPUs (AMD EPYC, Intel Xeon).", "rev-vdW-DF2 single point on a slab in our DFT code, with a search for lower electronic states, 3 runs (116 atoms): 39 to 776 s each on 16 vCPUs (AMD EPYC).", "a search for a fragment's poses with the learned potential PET-MAD (117 atoms): 2,322 s on 16 vCPUs (AMD EPYC).", "a search for a step's saddles with the learned potential PET-MAD, 2 runs (117 to 133 atoms): 2,323 to 4,114 s each on 16 vCPUs (AMD EPYC, Intel Xeon).", "a search for a fragment's poses among spectators with the learned potential PET-MAD (133 atoms): 1,535 s on 16 vCPUs (AMD EPYC).", "rev-vdW-DF2 search for a saddle and its ends in our DFT code, with the learned potential PET-MAD choosing the steps (133 atoms): 4,330 s on 16 vCPUs (Intel Xeon).", "r²SCAN+rVV10 single point on a slab in our DFT code, with a search for lower electronic states, 2 runs (116 to 133 atoms): 365 to 450 s each on 16 vCPUs (AMD EPYC).", "optB88-vdW single point on a slab in our DFT code, with a search for lower electronic states, 2 runs (116 to 133 atoms): 90 to 208 s each on 16 vCPUs (AMD EPYC, Intel Xeon).", "RPBE single point on a slab in our DFT code, with a search for lower electronic states, 2 runs (116 to 133 atoms): 61 to 140 s each on 16 vCPUs (AMD EPYC).", "a run of our DFT code that needed more memory (133 atoms): 1,783 s on 16 vCPUs (Intel Xeon).", "rev-vdW-DF2 single point on a slab in our DFT code, with a search for lower electronic states (133 atoms): 419 s on 32 vCPUs (AMD EPYC).", "rev-vdW-DF2 force constants of an adsorbate by finite differences in our DFT code, 3 runs (133 atoms): 1,277 to 4,194 s each on 16 vCPUs (AMD EPYC, Intel Xeon)."]}